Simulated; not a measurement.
{"formula": "Na3Li(SO4)2·6H2O", "space_group": "R3c", "property": "relaxed structure and ground state", "method": {"name": "vdW-DF2", "program": "VASP 6.6.1", "in_general": "The crystal is relaxed with density functional theory in VASP, a plane-wave PAW code, using vdW-DF2, a nonlocal van der Waals functional, with spin. DFT starts from a learned potential's guess (PET-MAD or PET-OMat) where that lies near the starting structure, and from the starting structure too where the guess goes far. A few collinear magnetic orders are tried wherever a moment survives, and the relaxation keeps the starting symmetry unless such an order lowers it. All this is at 0 K, for perfectly ordered crystals, without zero-point energy, spin–orbit coupling or a Hubbard U. VASP gives the energies, forces and stresses, and our own optimiser moves the atoms and the cell, with the stress corrected for the finite cutoff."}, "structure": {"cell": {"a": 8.525, "c": 30.515}, "sites": [["Na", "18b", 0.0304, 0.2645, 0], ["Li", "6a", 0, 0, 0.2606], ["H", "18b", 0.0015, 0.3314, 0.8742], ["H", "18b", 0.0411, 0.4398, 0.4596], ["H", "18b", 0.101, 0.3428, 0.4254], ["H", "18b", 0.1505, 0.459, 0.239], ["S", "6a", 0, 0, 0.1497], ["S", "6a", 0, 0, 0.3984], ["O", "6a", 0, 0, 0.1982], ["O", "6a", 0, 0, 0.4479], ["O", "18b", 0.0613, 0.1895, 0.3815], ["O", "18b", 0.1238, 0.4291, 0.2077], ["O", "18b", 0.1462, 0.4306, 0.4499], ["O", "18b", 0.183, 0.4871, 0.2989]], "relaxed_in": "vdW-DF2", "starting_structure": "a calculated one from the Open Quantum Materials Database", "before_relaxation": {"space_group": "R3c", "cell": {"a": 8.251, "c": 29.656}, "sites": [["Na", "18b", 0.03, 0.2608, 0], ["Li", "6a", 0, 0, 0.2619], ["H", "18b", 0.0055, 0.3261, 0.8746], ["H", "18b", 0.0327, 0.4371, 0.4593], ["H", "18b", 0.0995, 0.3383, 0.4242], ["H", "18b", 0.1503, 0.4543, 0.2407], ["S", "6a", 0, 0, 0.1489], ["S", "6a", 0, 0, 0.3978], ["O", "6a", 0, 0, 0.198], ["O", "6a", 0, 0, 0.4479], ["O", "18b", 0.0655, 0.1936, 0.3806], ["O", "18b", 0.121, 0.4247, 0.2082], ["O", "18b", 0.1422, 0.4257, 0.4503], ["O", "18b", 0.1828, 0.4827, 0.2978]]}}, "values": {"volume_Å3_per_atom": 10.0, "density_g_per_cm3": 1.95, "formation_energy_eV_per_atom": -1.382, "band_gap_eV": 4.73, "least_direct_gap_eV": 4.73, "magnetic_order": "none"}, "notes_on_the_results": {"notes": ["Relaxed Na₃Li(SO₄)₂·6H₂O: space group R3c, 64 atoms in the primitive cell, 10.00 Å³ per atom, 1.95 g/cm³", "Neighbours: Na has 6 O at 2.36 to 2.66 Å [NaO₆ octahedron, uneven bonds, angles 78 to 104°]. Li has 4 O (1 at 1.90 and 3 at 1.96 Å) [LiO₄ tetrahedron]. H1, H2, H3 and H4 have 1 O at 0.98 to 0.99 Å, and face 1 O at 1.78 to 2.00 Å (O–H···O 160 to 173°). S1 and S2 have 4 O at 1.48 to 1.52 Å. O1 has 1 S at 1.48 Å and 1 Li at 1.90 Å. O2 has 1 S at 1.51 Å and 3 Na at 2.66 Å. O3 and O6 have 1 S at 1.52 Å and 1 Na at 2.36 to 2.51 Å. O4 has 2 H at 0.98 Å (104° apart) and 2 Na at 2.39 and 2.40 Å (Na–O–Na 101°). O5 has 2 H at 0.98 and 0.99 Å (105° apart), 1 Li at 1.96 Å and 1 Na at 2.44 Å. The shortest Na–Na distance is 3.70 Å and Na–Li 3.81 Å.", "Formation energy: −1.382 eV per atom, from bcc Na (space group Im-3m), bcc Li (space group Im-3m), H₂ molecules, orthorhombic S₈ (space group Fddd) and O₂ molecules.", "Magnetism: no moments survive from a start with parallel spins.", "Band gap (vdW-DF2): 4.73 eV, direct, at Γ."]}, "run_times": {"this_calculation": ["The learned potential PET-MAD, first guess at the structure, which DFT may not use (64 atoms): 16 s on 4 vCPUs (Intel Xeon).", "VASP, vdW-DF2 single point, 2 runs (64 atoms): 2.8 min (16 k-points, spin-polarised, light settings) and 3.7 min (36 k-points) on 32 vCPUs (AMD EPYC).", "The learned potential PET-OMat, finite-difference Hessian to precondition DFT's relaxation (64 atoms): 19 s on 4 vCPUs (Intel Xeon).", "VASP, vdW-DF2 relaxation (64 atoms, 16 k-points, 5 steps): 6.0 min on 32 vCPUs (AMD EPYC).", "VASP, vdW-DF2 single point with band energies, 2 runs (64 atoms, 16 k-points): 2.4 min (bands at 4 k-points) and 8.7 min (bands at 30 k-points) on 32 vCPUs.", "Together these used 13 vCPU-hours."]}}